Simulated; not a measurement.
{"film": "amorphous In–Ga oxide (In:Ga = 1:5)", "defect": "one H in an oxygen vacancy", "method": "Plane-wave PAW DFT in VASP 6.6.1, with the potentials In_d, Ga_d_GW, Zn, O and H, at 450 eV, in a periodic amorphous cell of about 72 metal atoms, made self-consistent at the one k-point (¼, ¼, ¼). Each run begins with a rough one in PBEsol, which in a charged cell gives a BRMIX warning, as it starts from neutral atoms. Every run is a single point at a structure that r²SCAN relaxed in our DFT code, in a cell that a learned potential had quenched. A defect's structure is a minimum from a search about one site. It needn't be the lowest there, nor its charge the stable one. The cell has one defect for about 100 O, and a uniform background cancels any charge. Its O are matched to the perfect film's by the least movement, which also names any vacant site, and a distance from the defect is from the nearest of that site and its H. r²SCAN and LAK are meta-GGAs, and HSE06 is a screened hybrid. A shift is a core electron's binding energy, as XPS sees it, less its element's mean in the perfect cell. An initial-state shift has no hole, and is that of the depth of r²SCAN's 1s level, for the metals too. A shift with the hole comes from the cost in total energy of taking an electron from one atom's O 1s, In 3d, Ga 2p or Zn 2p shell and out of the cell, while the valence electrons relax, without spin, and the atoms and the other core electrons are held. That cost less the 1s level's depth is set against its mean over eight O, or two atoms of that metal, drawn at random from the perfect cell, and the difference is added to the initial-state shift. A defect's cell is aligned with the perfect one on the levels of the half of the atoms that lie furthest from the defect. The atoms described are any hydroxyl's O, the nearest metal to any H on metal and, where electrons are trapped, the nearby metal or pair of metals whose spheres gain most s electrons in r²SCAN. Beside an H, those must also match the metals that hold the electrons in our DFT code. If that leaves no O or no metal, the most changed one is added, which is that within 4 Å whose 1s level the defect moves most, up or down. In, Ga and Zn count as bonded to O within 2.65, 2.35 and 2.5 Å, and to H within 2.45, 2.2 and 2.25, and H to O within 1.3.", "film's_making": "The film is modelled by 8 cubic, periodic and stoichiometric cells of 180 atoms, with no surface and no hydrogen of their own. A learned potential cooled each from a melt, at 10 K/ps from 1,900 to 700 K, at no pressure. r²SCAN relaxed the cells to zero pressure, though a cube keeps a shear stress of about 1 GPa, and aged them: it put a vacancy (neutral, and +2) or a proton at each O, or a hydride beside each metal atom, relaxed, undid that and relaxed again, and kept any form that was over 0.04 eV lower with no O–O or metal–metal bond. A wider search can still find lower ones. A sputtered or ALD film isn't made so, and its structure may differ.", "known_errors": "An initial-state shift can have the wrong sign beside a defect: in our first 450 or so defects, r²SCAN's hole added 0.4 to 1.0 eV at a hydroxyl, and took 0.3 to 1.0 eV from a metal with trapped electrons, 0.2 ± 0.1 from a hydride's metal and 0.1 ± 0.2 from an O beside a vacancy. Beside a charged defect that was alone, with no free carriers, the shifts would be roughly 0.2 eV higher for each positive charge and lower for each negative one, which can be 100% of them, and that isn't added. The few drawn atoms leave the zero of the shifts with a hole unsure by about 0.04 eV, or 8% of a shift of 0.5 eV. In five defects' cells, a cutoff of 600 eV or four k-points moved r²SCAN's shifts by at most 0.01 eV, or 2% of their mean size. Between gases, such shifts were within about 5% of those of PySCF with all electrons, though each metal had only two or three gases. No larger cell was tried, and no second code has repeated a film.", "lab_check": "Against hydroxyls' measured O 1s shifts in eight crystalline hydroxides and oxyhydroxides, r²SCAN's were 14% (0.16 eV) off on average, mostly too small, which passes our bar of 25%. LAK's and HSE06's were 12% off. In amorphous InGaZnO₄, ZnGa₂O₄ and ZnAl₂O₄, seven separations of O 1s from a metal's line, less the same in that metal's own oxide, were 92% (0.23 eV) off in r²SCAN, which misses that bar, though the sources themselves scatter by 0.1 to 0.3 eV. The shifts of metal–metal bonds in GaSe and InSe had the right sign and were 33% too small, but are too few for a test. No shift at a vacancy or a hydride was checked.", "series": "XPS shifts: single H atoms in oxygen vacancies in amorphous In–Ga oxide (In:Ga = 1:5)", "cell": {"name": "cell 7, site 85", "atoms_with_no_defect": "In12 Ga60 O108", "side_Å": 12.94, "film's_density_g/cm³": 5.5}, "charge": "+1", "hydrogen_is": "H on metal", "metals_about_the_vacant_site_in_the_perfect_film": "InGa2", "atoms_within_4_Å_of_the_defect_or_described_below,_by_their_numbers_in_this_cell,_xyz_in_Å": "the vacant site: 0.37 -0.04 -0.38; H 179: 0.00 0.00 0.00; Ga 65: -1.57 0.49 -0.14; In 2: 1.14 1.28 1.05; O 140: 2.85 0.69 -0.10; O 127: -1.32 2.19 0.74; O 160: -1.26 -2.40 0.49; O 162: -1.29 1.57 -1.97; O 115: 0.07 0.50 2.79; Ga 56: 2.85 0.55 -1.93; O 152: -2.69 -0.16 1.29; O 103: -2.63 -0.52 -1.33; O 141: -0.30 -2.69 -1.76; Ga 38: 0.42 -3.09 -0.04; O 166: 1.18 3.02 -0.09; O 75: 2.23 -2.70 -0.09; O 143: 1.71 1.53 -2.95; Ga 40: -1.78 0.12 2.89; Ga 13: -2.15 -2.38 -1.30; O 112: 3.03 -1.19 -2.52; Ga 49: 0.00 2.04 -3.31; O 157: 0.81 -2.96 2.15; Ga 28: -2.81 0.70 -2.74; In 1: -1.37 3.60 -1.07", "atoms": [{"line": "O 1s of atom 140", "is": "the most changed O within 4 Å", "neighbours_(and_how_many_O_each_metal_has)": "Ga at 1.83 Å (4 O), Ga at 1.92 Å (5 O), In at 2.14 Å (5 O)", "from_the_defect_Å": 2.6, "in_the_perfect_film": "Ga at 1.85 Å (4 O), Ga at 1.86 Å (5 O), In at 2.12 Å (6 O)", "moved_from_there_Å": 0.14, "initial-state_shift_in_r²SCAN_eV": 0.54, "of_which_the_change_from_the_perfect_film_eV": 0.55, "shift_with_the_hole_eV": {"r²SCAN": 0.49, "LAK": 0.51, "HSE06": 0.53}}, {"line": "Ga 2p of atom 65", "is": "the nearest metal to an H on metal", "neighbours": "O at 1.89, 1.93, 1.93 and 2.14 Å; H at 1.65 Å; nearest metal Ga at 2.89 Å", "from_the_defect_Å": 1.65, "in_the_perfect_film": "O at 1.87, 1.88, 1.95, 1.99 and 2.12 Å; nearest metal Ga at 2.87 Å", "moved_from_there_Å": 0.19, "initial-state_shift_in_r²SCAN_eV": 1.0, "of_which_the_change_from_the_perfect_film_eV": 0.23, "shift_with_the_hole_eV": {"r²SCAN": 0.8, "LAK": 0.84, "HSE06": 0.82}}], "other_atoms_within_4_Å": {"columns": "the atom (and its neighbours), its distance from the defect in Å, its initial-state shift in r²SCAN, and the change in that from the perfect film, in eV", "rows": ["In 2 (5 O and 1 H, was 6 O) 2.01 0.79 0.64", "O 127 (In2Ga2) 2.66 0.44 -0.05", "O 160 (Ga3) 2.75 0.04 0.04", "O 162 (InGa3) 2.81 0.83 0.02", "O 115 (In3Ga) 2.83 0.93 -0.01", "Ga 56 (4 O) 2.99 0.48 -0.03", "O 152 (Ga3) 2.99 0.71 0.08", "O 103 (Ga3) 2.99 0.59 0.07", "O 141 (Ga3) 3.06 0.21 0.02", "Ga 38 (5 O) 3.06 0.08 -0.01", "O 166 (In2Ga) 3.18 -0.05 0.21", "O 75 (Ga3) 3.26 0.04 -0.01", "O 143 (Ga3) 3.30 0.06 -0.40", "Ga 40 (4 O) 3.39 0.88 0.02", "Ga 13 (5 O) 3.45 -0.09 0.01", "O 112 (Ga3) 3.61 0.28 -0.03", "Ga 49 (4 O) 3.61 0.12 -0.24", "O 157 (InGa3) 3.75 -0.19 -0.01", "Ga 28 (4 O) 3.99 0.52 0.04", "In 1 (6 O) 4.00 0.18 -0.08"]}, "initial-state_shifts_in_r²SCAN_of_the_cell's_107_O": {"mean_change_from_the_perfect_film_of_the_13_within_4_Å_eV": 0.04, "greatest_eV": {"here": 1.07, "at_the_same_sites_in_the_perfect_film": 1.1}, "number_over_+0.8_eV": {"here": 3, "at_the_same_sites_in_the_perfect_film": 4}}, "rough_addition_to_the_shifts_beside_the_defect_if_it_were_alone,_with_no_background_or_free_carriers,_as_a_point_charge_in_the_film's_calculated_static_permittivity_eV": 0.22, "mean_seconds_for_one_hole_on_16_vCPUs,_with_the_last_two_starting_from_r²SCAN's_orbitals": {"the start in PBEsol": 253, "r²SCAN": 418, "LAK": 454, "HSE06": 2432}, "run_times": ["r²SCAN ground state, with core levels and field gradients, in VASP, 2 runs (180 atoms): 568 to 621 s each on 16 vCPUs (AMD EPYC, Intel Xeon).", "single points with a core hole in r²SCAN, then LAK, then HSE06, in VASP, 2 runs (180 atoms): 3,539 to 3,579 s each on 16 vCPUs (AMD EPYC, Intel Xeon).", "LAK ground state, with core levels and field gradients, in VASP (180 atoms): 590 s on 16 vCPUs (Intel Xeon).", "HSE06 ground state, with core levels and field gradients, in VASP (180 atoms): 2,959 s on 16 vCPUs (Intel Xeon)."]}